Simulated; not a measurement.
{"formula": "CaIr", "space_group": "P6_3/mmc", "property": "optical response and colour of a metal", "method": {"name": "r²SCAN", "program": "dft", "known_error": "In our tests on 21 metals, its reflectance near 633 nm missed the measured one by 4 percentage points in the median, but by 19 to 28 in copper, TiN and AuAl₂, and in an earlier test by 38 in VN."}, "notes": ["The spectrum is that of independent particles, without local fields or spin–orbit coupling. The free electrons' damping isn't calculated, but taken as 0.1 eV. The transitions between bands are smeared by 0.1 eV, and their lifetimes, which would smooth peaks and dips, are left out.", "A reflectance is a flat surface's at normal incidence, and the colour is that of its mirror reflection in daylight. They and ε are means over polarisations. The film is free-standing and has that mean ε, and the sunlight is AM1.5G. The sphere is far smaller than the wavelength, and a value for a range is a mean over photon energy. The dip is the lowest clear local minimum from 390 to 750 nm, and its place is only rough.", "The lowest plasmon is taken as the first energy at which ε₁ rises through zero with an ε₂ under 2, or under 5 if that zero is sharp. The strongest peak of energy loss can lie far higher. Over 8 eV ε₁ often grazes zero, so the plasmon can be many eV wide, and another zero could have counted. Its energy hasn't been tested against measurement."], "caution": "Some of these results are doubtful; see the notes after them.", "structure": {"cell": {"a": 4.832, "c": 4.792}, "sites": [["Ca", "2c", "1/3", "2/3", 0.25], ["Ir", "2a", 0, 0, 0]], "relaxed_in": "r²SCAN", "starting_structure": "a calculated one from the Alexandria database"}, "values": {"unscreened_plasma_energy_of_free_electrons_eV": 5.87, "least_unscreened_plasma_energy_over_polarisations_eV": 1.98, "polarisation_of_plasmon_and_onset": "along c", "lowest_plasmon_eV": 10.66, "interband_onset_eV": 1.22, "reflectance_percent": {"450 nm": 44, "550 nm": 42, "633 nm": 37, "650 nm": 36}, "permittivity_at_633_nm": {"ε1": 3.8, "ε2": 11}, "dip_in_reflectance": {"wavelength_nm": 660, "reflectance_percent": 36}, "interband_ε2": {"0.5 eV": 3.1, "0.75 eV": 4.2, "1 eV": 5.2, "1.25 eV": 5.3, "1.5 eV": 7.1, "2 eV": 11, "3 eV": 6.0, "5 eV": 7.8}, "colour_CIELAB": {"L*": 70, "a*": -2, "b*": -4, "C*": 4}, "sunlight_absorbed_by_an_opaque_piece_percent": 54, "daylight_through_a_10_nm_film_percent": 36, "width_of_hyperbolic_range_eV": 0.93, "absorption_of_a_small_sphere_in_water_um2_per_um3": {"400 to 700 nm": 8.5, "700 to 1350 nm": 5.5}, "mean_interband_ε2_from_800_to_2500_nm": 5.1}, "ground_state": {"method": "r²SCAN", "program": "dft", "energy_above_hull_meV_per_atom": 17, "magnetic_order": "none"}, "notes_on_the_results": {"notes": ["The free electrons' plasma energy is 5.87 eV (2.0 across c and 9.8 along c). The plasmon is given for light polarised along c, where the crystal conducts best. With the transitions between bands, the lowest plasmon lies at 10.66 eV, where that polarisation's ε₁ rises through zero and ε₂, with the free electrons' part, is 0.59. By axis, the lowest plasmons are: 6.33 eV (a zero at 0.49 eV is too damped) across c and none under 8 eV along c.", "Up to 8 eV, the mean ε₂ of the transitions between bands has local peaks of 13 at 2.2 eV, 12 at 4.5 eV and 4.5 at 7.1 eV. For light polarised along c, the ε₂ of the transitions between bands first reaches 1 at 1.22 eV. A clear window, in which it stays under 1 just above the plasmon, is looked for only where the plasmon lies under 5 eV.", "At 633 nm, by axis, ε is 7.3 + 4.3i across c and −3.1 + 23i along c. Depending on the polarisation, it reflects 25% across c and 59% along c, a contrast of 33 points by the unrounded values.", "Between 0.5 and 5 eV, a small sphere of it in water absorbs with its most prominent peak at 1.70 eV, where its cross-section for each volume is 9.0 μm² per μm³ and ε is −10 + 14i for the polarisation that absorbs most. By 5 eV that cross-section has risen further, to 85. The sphere's plasmon needs ε₁ near −3.5 and a small ε₂.", "From 2.64 eV to 3.57 eV the crystal is hyperbolic: ε₁ is negative for one polarisation and positive for another, and in both larger in size than ε₂. The loss matters least at 3.08 eV, where ε is 9.7 + 4.8i across c and −14 + 8.0i along c. Its lower end is set by the negative ε₁, and just beyond it ε is −19 + 19i along c. Its upper end is set by the positive ε₁, and just beyond it ε is 9.5 + 9.5i across c.", "Its free electrons move almost only along one direction. Such a metal often opens a gap by a Peierls distortion, which needs a larger cell or less symmetry than the relaxation allows."]}, "run_times": {"this_property": ["r²SCAN single point with independent-particle optics (4 atoms, 9×9×9 k-mesh, 76 bands, k·p interpolation between the k-points): 58 s on 4 vCPUs (Intel Xeon)."]}}